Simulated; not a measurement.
{"formula": "TlSrPuCl6", "space_group": "P-31c", "property": "magnetic ordering temperature, exchange couplings and magnons", "method": {"name": "r²SCAN+U (U = 1 eV on Pu) fit to collinear orders' energies, with a classical Monte Carlo", "program": "The DFT code and UppASD 6.0.2", "known_error": "Our tests had too few crystals with such spins to give its error."}, "notes": ["These values belong to the calculated collinear order, which may well not be the real one, and another order would have others.", "The couplings are from the energies of collinear orders, with the relaxed crystal held. 9 runs were made, in cells of up to 36 atoms. The k-meshes have 9 to 18 points. The order's distortion, which is averaged out of the structure, is left out of these runs too. It lowers the calculated order, so the model can understate that order's stability and its ordering temperature.", "The remaining notes are on the crystal's structure and ground state.", "With spin–orbit coupling a gap in r²SCAN+U is usually too narrow, so it needn't be nearer the real one than the gap without.", "r²SCAN+U can choose the wrong magnetic order, or give one to a crystal that really has none."], "caution": "Some of these results are doubtful; see the notes after them.", "structure": {"cell": {"a": 7.465, "c": 12.991}, "sites": [["Tl", "2b", 0, 0, 0], ["Sr", "2c", "1/3", "2/3", 0.25], ["Pu", "2d", "2/3", "1/3", 0.25], ["Cl", "12i", 0.016, 0.373, 0.6336]], "relaxed_in": "r²SCAN+U (U = 1 eV on Pu)", "starting_structure": "a calculated one from the Alexandria database"}, "values": {"curie_temperature_K": null}, "ground_state": {"method": "r²SCAN+U", "program": "dft", "energy_above_hull_meV_per_atom": 51, "magnetic_order": "ferromagnetic", "kind_of_order_is_decided_in_this_method": false}, "notes_on_the_results": {"notes": ["The fit is too poor for any of the figures below to be given as a value. Such a misfit comes from couplings of more than two spins, from orbitals that are filled differently in different orders, or from longer couplings than could be fitted.", "They are fitted to E = −Σ J e·e over pairs of unit vectors, so a positive J favours parallel spins. There are 2 couplings, out to 7.8 Å, which take in those of longer bonds. The fit misses the energies by 0.01 meV per spin, where those energies span 0.04 meV per spin. The spins are Pu 5.0 μB, by the orders' net moments. Spin–orbit coupling is left out, and the functional describes the f moments of Pu badly, so what follows may be far from the truth.", "No coupling reaches 0.01 meV, so its spins are as good as free, and there are no values.", "The remaining notes are on the crystal's structure and ground state.", "The ground state's moments on plutonium are the spins alone, without the orbital moments that spin–orbit coupling brings. The real moments on plutonium, and their order, may be quite different, or they may vanish.", "The magnetic order is undecided, since the lowest states are too close to rank with confidence. The spins lie 7.5 Å or more apart and hardly couple, so they would be paramagnetic at all but the lowest temperatures.", "An order of the f orbitals strains the crystal by up to 0.4% and shifts atoms by up to 0.02 Å, which is averaged out in the structure that is given."]}, "run_times": {"this_property": ["r²SCAN+U single point, 2 runs (18 atoms, 18 k-points, spin-polarised): 2.6 to 3.7 min each on 4 vCPUs (Intel Xeon).", "r²SCAN+U single point, 7 runs (36 atoms, spin-polarised): from 55 s to 3.0 min (both of those: 12 k-points) on 16 vCPUs, summing to 12 min.", "Together these used 3.7 vCPU-hours."]}}